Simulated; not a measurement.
{"material": "amorphous SiO₂/largely crystalline HfO₂ with an oxide layer of 75% Dy and 25% Lu", "family": "dipole layers between amorphous silica and largely crystalline hafnia", "design": {"dopant": "Dy", "codopant": "Lu", "share": 25}, "added_cations_1e14_per_cm2": {"Dy": 5.44, "Lu": 1.81}, "method": "Learned potentials made this structure. NEP89 quenched the two films, and PET-MAD relaxed them, and then, with every mass set to 25 u, melted the middle of the stack at 5000 K, held it at 3200 K for 4.5 ps, cooled it to 1400 K in 9 ps and then to 100 K, and relaxed it. r²SCAN in our DFT code at 500 eV (PAW, Γ point, dipole correction) then relaxed it for up to 12 steps, towards 0.12 eV/Å. Atoms tagged 0 stayed where the potentials put them, and those tagged 2 moved as one body. The undoped stacks' and crystalline oxides' values were calculated beforehand in our DFT code, with the same PAW files. A threshold shift is the vacuum step of a blank, which is the same stack with a layer of HfO₂, less this stack's. The learned potential is poor for open 4f shells, so it melted Y in place of Dy, and only the DFT relaxation tells the two apart. There Dy is trivalent, with its 4f electrons held in the core, so their levels are left out of the gap.", "check_against_measurements": "This method missed its check: for six elements, differences between mean shifts were 0.32 V off, where 0.25 was allowed and predicting no change gives 0.44. That supports a large change's direction, and not its size. The other quantities are unchecked. Measured with Dy alone, in other stacks: about −0.25 V from a 1 nm cap, of which an unknown share reached the interface (Van Elshocht et al., Journal of Vacuum Science and Technology B 27, 209, 2009). No measured shift was compared for Lu.", "limits": "There is no silicon channel, gate metal or fixed charge, and the layer was put at the interface by hand. The potentials have no explicit long-range electrostatics. PET-MAD's energies favour large dipoles more than r²SCAN's do, so it probably exaggerates differences between layers. The slab's free faces can set its gap. The melt's height is fixed by an assumed volume for each oxide, which the added thickness mostly repeats.", "note": "This is one small glass. Its step scatters from glass to glass by 0.6 to 1.2 V, depending on the layer, so only the mean of many is a prediction. A state's shares are as our DFT code divides it among the atoms, and another division would give other shares.", "caution": "Some of these results are doubtful; see the notes after them.", "zero_of_the_shifts": "The blank only adds HfO₂ to HfO₂, which should shift nothing, yet its vacuum step lies 0.26 ± 0.05 V from that of the stack with no layer, for an unknown cause. So the zero of these shifts is unsure by about that much, and those from the blank were mostly more negative than the measured ones.", "threshold_shift_of_all_cells_V": {"mean": -0.38, "standard_error": 0.07, "cells": 128, "mean_from_the_stack_with_no_layer": -0.116}, "r2SCAN": {"vacuum_step_hafnia_less_silica_eV": -0.859, "slab_gap_eV": 4.04, "highest_filled_state_shares": {"Si": 0.0, "O": 0.95, "Hf": 0.04, "Dy": 0.01, "Lu": 0.0}, "lowest_empty_state_shares": {"Si": 0.0, "O": 0.48, "Hf": 0.44, "Dy": 0.07, "Lu": 0.01}, "threshold_shift_V": -0.684, "largest_force_left_eV_per_angstrom": 0.588, "dopants": {"Dy": {"effective_coordination_number": 4.89, "oxygen_bond_angstrom": 2.252, "share_of_its_oxygens_on_Si": 0.41, "share_of_its_oxygens_on_Hf": 0.5}, "Lu": {"effective_coordination_number": 5.54, "oxygen_bond_angstrom": 2.225, "share_of_its_oxygens_on_Si": 0.6, "share_of_its_oxygens_on_Hf": 0.4}}, "Si_O_Si_bridges": 42, "oxygens_on_one_Si": 12, "O_O_bonds": 0}, "structure_from_the_learned_potentials": {"cell_angstrom": [10.5, 10.5, 29.0], "elements": "Si O Si Si Si O O O O Si O O Si O O O O O Si O O Si O O Si Si O Si O Si O O O O Si O O Si O Si O O O Si Si O Si Si Si O Si O O O Si O O O O O O O O Si O O O O O Si O O Hf O Hf O O O O O O Hf O O O Hf Hf O Hf O O Hf Hf Hf O O Hf O Hf O O Hf Hf Hf O Hf O O O Hf O O Hf Hf Hf O O O O O O Hf O O Hf O O O O O O O O O O Hf O O Hf Hf O O O O O Dy Dy O O O Lu Dy O Dy O Dy O Lu O O O O O Dy", "tags": "00001001110001000001110011011001110110111000011011000011100110111100100022121212221221212222211121112112212222112212212112211122222111111211111111111111111111111111", "positions_angstrom": [[8.664, 9.329, 6.245], [10.185, 8.838, 6.184], [7.684, 6.596, 6.098], [7.259, 2.282, 8.524], [8.846, 8.444, 11.187], [2.057, 10.131, 6.166], [5.978, 1.662, 7.73], [2.632, 5.543, 11.352], [4.564, 6.835, 12.55], [2.746, 2.336, 9.13], [9.453, 3.037, 5.251], [3.985, 9.291, 7.641], [4.941, 5.082, 6.271], [10.29, 0.191, 9.484], [10.035, 4.465, 7.5], [1.264, 8.725, 8.23], [8.048, 9.364, 7.765], [1.68, 3.224, 8.297], [7.469, 8.053, 8.565], [3.782, 0.302, 12.134], [3.769, 7.417, 9.882], [2.249, 0.504, 11.56], [6.226, 5.941, 5.755], [8.746, 0.332, 5.635], [5.212, 4.344, 9.195], [4.02, 6.339, 11.103], [8.416, 2.32, 7.409], [9.16, 0.78, 10.519], [4.074, 3.221, 9.346], [5.539, 1.998, 6.184], [4.389, 0.881, 5.914], [0.243, 6.286, 12.34], [10.27, 8.212, 10.413], [7.919, 1.375, 9.689], [3.386, 0.126, 6.955], [2.233, 1.813, 10.577], [0.489, 5.057, 9.909], [2.026, 5.938, 6.119], [8.547, 3.949, 12.705], [5.252, 0.09, 11.319], [6.71, 3.681, 9.164], [6.88, 1.986, 5.262], [7.811, 8.13, 5.497], [4.512, 8.522, 8.942], [0.859, 4.606, 8.414], [9.682, 1.87, 11.576], [9.923, 3.045, 12.665], [1.22, 8.806, 6.608], [1.034, 5.246, 11.44], [5.157, 5.242, 10.562], [9.922, 4.499, 5.871], [8.8, 5.603, 5.476], [1.813, 5.718, 7.72], [5.887, 7.891, 8.424], [9.372, 6.634, 16.343], [0.779, 3.816, 12.188], [8.768, 10.036, 11.49], [4.932, 5.23, 7.875], [3.539, 5.602, 5.653], [1.888, 9.707, 10.655], [1.511, 0.707, 12.969], [0.9, 5.006, 5.355], [4.878, 9.814, 9.933], [0.687, 9.315, 9.638], [7.746, 8.0, 10.108], [8.311, 7.662, 12.49], [4.967, 3.49, 5.96], [1.839, 7.519, 5.866], [3.096, 1.659, 18.443], [8.409, 1.913, 5.838], [7.998, 6.759, 7.713], [3.024, 1.074, 8.199], [6.337, 5.196, 22.223], [7.449, 3.446, 21.932], [2.501, 0.366, 17.059], [10.17, 10.444, 21.735], [4.286, 0.333, 15.897], [7.779, 1.697, 23.746], [8.672, 0.775, 15.595], [4.97, 1.693, 23.698], [10.169, 3.439, 21.731], [3.673, 10.443, 23.322], [6.274, 5.379, 19.575], [2.201, 10.442, 21.93], [7.45, 10.448, 21.933], [6.091, 3.321, 18.908], [1.085, 1.693, 22.212], [6.104, 1.73, 20.072], [1.087, 8.693, 22.214], [2.528, 8.694, 23.744], [2.528, 1.696, 23.738], [8.925, 3.443, 23.32], [1.087, 5.192, 22.213], [2.28, 3.144, 19.351], [5.729, 7.551, 18.068], [0.802, 1.85, 20.106], [6.338, 8.697, 22.221], [3.234, 9.038, 17.586], [0.434, 6.927, 19.38], [4.065, 7.599, 15.522], [4.921, 10.446, 21.739], [5.081, 8.963, 16.704], [6.793, 0.898, 15.826], [8.924, 10.446, 23.321], [7.781, 5.194, 23.749], [10.402, 10.278, 19.502], [10.222, 1.694, 23.691], [4.971, 5.195, 23.697], [2.199, 6.943, 21.931], [6.334, 1.696, 22.222], [6.698, 8.635, 20.148], [6.403, 2.758, 16.99], [3.673, 6.942, 23.323], [3.671, 3.443, 23.322], [6.925, 10.499, 19.525], [10.168, 6.942, 21.731], [4.971, 8.693, 23.694], [6.616, 5.584, 14.286], [2.528, 5.193, 23.743], [9.254, 8.32, 19.169], [6.112, 1.824, 14.216], [8.927, 6.944, 23.322], [7.781, 8.7, 23.748], [8.076, 3.44, 18.879], [4.439, 6.02, 18.437], [6.431, 9.348, 15.25], [4.92, 6.944, 21.738], [10.223, 5.192, 23.688], [4.92, 3.444, 21.739], [2.2, 3.445, 21.926], [10.223, 8.689, 23.69], [9.212, 5.709, 19.525], [1.104, 8.681, 20.088], [1.906, 1.785, 15.62], [0.635, 0.167, 17.769], [7.595, 7.054, 19.196], [1.094, 5.022, 20.105], [7.449, 6.947, 21.938], [9.816, 3.762, 19.624], [2.16, 7.587, 16.391], [4.052, 4.116, 19.102], [8.68, 0.675, 19.303], [9.398, 5.062, 15.702], [2.527, 6.627, 18.289], [7.979, 6.505, 17.212], [0.836, 3.822, 15.819], [0.15, 0.427, 14.785], [5.034, 5.202, 16.74], [0.197, 6.936, 17.261], [0.724, 3.56, 18.054], [7.057, 4.739, 16.159], [3.701, 1.526, 14.125], [6.072, 9.61, 12.261], [4.13, 5.54, 14.507], [6.275, 10.399, 17.694], [6.333, 8.026, 13.512], [4.221, 3.587, 13.581], [9.078, 5.985, 13.515], [5.779, 1.617, 11.296], [1.513, 9.314, 15.614], [2.077, 5.65, 15.444], [9.264, 7.536, 15.049], [10.264, 2.631, 14.199], [6.25, 3.229, 12.601]]}, "structure_after_r2SCAN": {"cell_angstrom": [10.5, 10.5, 29.0], "elements": "Si O Si Si Si O O O O Si O O Si O O O O O Si O O Si O O Si Si O Si O Si O O O O Si O O Si O Si O O O Si Si O Si Si Si O Si O O O Si O O O O O O O O Si O O O O O Si O O Hf O Hf O O O O O O Hf O O O Hf Hf O Hf O O Hf Hf Hf O O Hf O Hf O O Hf Hf Hf O Hf O O O Hf O O Hf Hf Hf O O O O O O Hf O O Hf O O O O O O O O O O Hf O O Hf Hf O O O O O Dy Dy O O O Lu Dy O Dy O Dy O Lu O O O O O Dy", "tags": "00001001110001000001110011011001110110111000011011000011100110111100100022121212221221212222211121112112212222112212212112211122222111111211111111111111111111111111", "positions_angstrom": [[8.664, 9.329, 6.245], [10.185, 8.838, 6.184], [7.684, 6.596, 6.098], [7.259, 2.282, 8.524], [8.846, 8.593, 11.151], [2.057, 10.131, 6.166], [5.978, 1.662, 7.73], [2.818, 5.436, 11.226], [4.754, 6.748, 12.546], [2.748, 2.34, 9.131], [9.453, 3.037, 5.251], [3.985, 9.291, 7.641], [4.941, 5.082, 6.271], [10.335, 0.282, 9.482], [10.035, 4.465, 7.5], [1.264, 8.725, 8.23], [8.048, 9.364, 7.765], [1.68, 3.224, 8.297], [7.469, 8.053, 8.565], [3.668, 0.239, 12.109], [3.851, 7.423, 9.937], [2.168, 0.445, 11.478], [6.226, 5.941, 5.755], [8.746, 0.332, 5.635], [5.221, 4.34, 9.183], [4.164, 6.306, 11.112], [8.416, 2.32, 7.409], [9.22, 0.89, 10.519], [4.092, 3.217, 9.333], [5.539, 1.998, 6.184], [4.389, 0.881, 5.914], [0.52, 6.401, 12.195], [10.25, 8.327, 10.382], [7.917, 1.455, 9.737], [3.386, 0.126, 6.955], [2.238, 1.817, 10.571], [0.536, 4.996, 9.933], [2.026, 5.938, 6.119], [8.864, 4.111, 12.743], [5.155, 0.06, 11.296], [6.73, 3.679, 9.174], [6.88, 1.986, 5.262], [7.811, 8.13, 5.497], [4.512, 8.522, 8.942], [0.859, 4.606, 8.414], [9.696, 2.082, 11.477], [10.14, 3.079, 12.685], [1.22, 8.806, 6.608], [1.231, 5.239, 11.397], [5.308, 5.249, 10.522], [9.922, 4.499, 5.871], [8.8, 5.603, 5.476], [1.813, 5.718, 7.72], [5.887, 7.891, 8.424], [10.04, 6.81, 16.101], [1.017, 3.864, 12.273], [8.728, 10.171, 11.454], [4.932, 5.23, 7.875], [3.539, 5.602, 5.653], [2.012, 9.696, 10.462], [1.114, 0.457, 12.625], [0.9, 5.006, 5.355], [4.909, 9.842, 9.881], [0.705, 9.374, 9.602], [7.732, 8.069, 10.113], [8.424, 7.789, 12.464], [4.967, 3.49, 5.96], [1.839, 7.519, 5.866], [3.719, 2.004, 17.777], [8.409, 1.913, 5.838], [7.998, 6.759, 7.713], [3.024, 1.074, 8.199], [7.022, 5.296, 21.758], [8.133, 3.546, 21.468], [3.174, 0.503, 16.585], [10.855, 10.543, 21.27], [5.004, 0.441, 15.598], [8.464, 1.797, 23.282], [9.194, 0.65, 15.56], [5.655, 1.793, 23.234], [10.854, 3.539, 21.266], [4.357, 10.543, 22.857], [6.914, 5.481, 19.471], [2.885, 10.542, 21.465], [8.135, 10.548, 21.468], [6.523, 3.457, 18.473], [1.77, 1.793, 21.747], [6.872, 1.848, 19.598], [1.772, 8.793, 21.75], [3.213, 8.794, 23.28], [3.212, 1.796, 23.273], [9.61, 3.543, 22.855], [1.772, 5.292, 21.748], [2.797, 3.289, 18.894], [6.355, 7.606, 17.872], [1.647, 1.812, 19.654], [7.022, 8.797, 21.756], [3.861, 9.211, 17.298], [1.104, 7.027, 19.065], [4.778, 7.637, 15.318], [5.606, 10.546, 21.274], [5.744, 9.037, 16.575], [7.333, 0.935, 15.531], [9.609, 10.545, 22.857], [8.466, 5.294, 23.284], [11.123, 10.44, 19.019], [10.907, 1.794, 23.226], [5.656, 5.295, 23.232], [2.884, 7.043, 21.466], [7.019, 1.796, 21.757], [7.358, 8.823, 19.736], [6.88, 2.717, 16.617], [4.358, 7.042, 22.858], [4.355, 3.543, 22.857], [7.828, 10.668, 19.146], [10.852, 7.042, 21.266], [5.656, 8.793, 23.23], [7.158, 5.77, 14.271], [3.213, 5.293, 23.278], [9.838, 8.598, 18.812], [6.834, 1.902, 13.857], [9.612, 7.044, 22.858], [8.466, 8.8, 23.283], [8.547, 3.833, 18.156], [5.094, 6.178, 18.501], [6.998, 9.354, 15.061], [5.604, 7.044, 21.273], [10.908, 5.291, 23.223], [5.604, 3.543, 21.274], [2.885, 3.545, 21.461], [10.908, 8.788, 23.226], [9.845, 5.838, 19.19], [1.777, 8.824, 19.635], [2.567, 1.805, 15.067], [1.23, 0.312, 17.216], [8.242, 7.19, 18.906], [1.704, 5.083, 19.637], [8.134, 7.047, 21.473], [10.251, 3.864, 19.128], [2.858, 7.656, 16.145], [4.577, 4.259, 18.936], [9.52, 1.137, 19.023], [10.056, 5.239, 15.458], [3.208, 6.798, 18.096], [8.646, 6.667, 16.95], [1.434, 3.815, 15.406], [0.599, 0.276, 14.718], [5.866, 5.171, 16.884], [0.872, 7.084, 17.008], [1.135, 3.629, 17.622], [7.852, 4.695, 16.032], [4.526, 1.582, 13.763], [5.96, 9.659, 12.314], [4.834, 5.462, 14.574], [6.966, 10.464, 17.435], [6.448, 8.018, 13.485], [4.906, 3.692, 13.406], [9.39, 6.19, 13.419], [5.626, 1.607, 11.39], [2.234, 9.314, 15.286], [2.76, 5.647, 15.322], [9.979, 7.754, 14.84], [10.504, 2.575, 14.173], [6.736, 3.295, 12.262]]}, "notes_on_the_results": {"known_limit": "Where our DFT code holds a lanthanide's 4f shell in the core, it uses pslibrary's PAW files with an added f projector. That projector was set by agreement with VASP, so a repeat in VASP isn't wholly independent. "}, "run_times": ["melt and quench of 2 cells with the learned potential PET-MAD, 64 runs (164 atoms): 1,991 to 6,834 s each on 4 vCPUs (AMD EPYC, Intel Xeon).", "r²SCAN relaxation in our DFT code, 128 runs (164 atoms): 151 to 884 s each on 16 vCPUs (AMD EPYC, Intel Xeon).", "HSE06 single point in our DFT code, 4 runs (164 atoms): 485 to 964 s each on 16 vCPUs (AMD EPYC, Intel Xeon)."]}